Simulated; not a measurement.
{"formula": "AgMg2GaS4", "space_group": "I-42m", "property": "point defect", "of": {"defect": "Ga vacancy"}, "method": {"name": "r²SCAN supercell at one k-point, searched from several starting structures in PBEsol, corrected for its size, and set against HSE06's band edges", "program": "VASP 6.6.1, with our DFT code for the band edges and the permittivity, and pydefect 0.10.1 for the correction", "known_error": "This sort of defect wasn't checked systematically, but donors' levels deeper than 0.1 eV were 0.4 eV from measured ones on average, and anion vacancies' 0.6 eV, and localised holes were up to 0.8 eV too deep; formation energies were 0.5 eV off for Schottky and Frenkel pairs, nearly all in halides, and a like calculation of neutral oxygen vacancies was 0.8 eV off."}, "notes": ["The remaining notes are on the crystal's structure and ground state.", "r²SCAN puts Cu's and Ag's filled d levels too high, so such a compound's gap is typically 0.6 to 1.1 eV too narrow, and can close."], "caution": "Some of these results are doubtful; see the notes after them.", "structure": {"cell": {"a": 5.737, "c": 10.749}, "sites": [["Ag", "2a", 0, 0, 0], ["Mg", "4d", 0, 0.5, 0.25], ["Ga", "2b", 0, 0, 0.5], ["S", "8i", 0.2285, 0.2285, 0.3763]], "relaxed_in": "r²SCAN", "starting_structure": "a calculated one from the Alexandria database"}, "values": {"host_band_gap_eV": 3.27, "stable_charges": [3, 2, 1, 0, -1, -2, -3], "further_charges_may_be_stable": true, "transition_levels": [{"charges": "+3/+2", "above_valence_band_eV": 0.14, "below_conduction_band_eV": 3.13}, {"charges": "+2/+1", "above_valence_band_eV": 0.53, "below_conduction_band_eV": 2.74}, {"charges": "+1/0", "above_valence_band_eV": 0.78, "below_conduction_band_eV": 2.49}, {"charges": "0/-1", "above_valence_band_eV": 1.56, "below_conduction_band_eV": 1.7}, {"charges": "-1/-2", "above_valence_band_eV": null, "below_conduction_band_eV": null}, {"charges": "-2/-3", "above_valence_band_eV": 2.55, "below_conduction_band_eV": 0.72, "kind": "hole localised at the defect"}], "formation_energy_with_fermi_level_at_valence_band_top_eV": {"+3": 1.51, "+2": 1.66, "+1": 2.19, "0": 2.97, "-1": 4.53, "-2": 6.62, "-3": 9.17}, "formation_energy_with_fermi_level_in_mid_gap_eV": 2.9, "growth_for_these_energies": {"favours_the_defect": "most", "chemical_potentials_from_elements_at_0_K_eV": {"Ga": -2.29}, "in_equilibrium_with": ["the phases into which the crystal would decompose, in its place", "solid AgGaS₂ from the Materials Project", "solid AgS₂ (structure by analogy)"]}, "opposite_growth": {"chemical_potentials_from_elements_at_0_K_eV": {"Ga": -0.85}, "in_equilibrium_with": ["the phases into which the crystal would decompose, in its place", "elemental Ag", "solid MgS from the Materials Project", "solid AgGaS₂ from the Materials Project", "solid MgGa₂S₄ from the Materials Project"], "adds_to_formation_energy_eV": 1.44}, "unpaired_electrons": {"+3": 0, "+2": 1, "+1": 0, "0": 1, "-1": 0, "-2": 1, "-3": 0}, "capture_of_a_carrier": {"charge_before": 0, "captures": "electron", "zero_phonon_line_eV": 1.7, "relaxation_energy_eV": 0.26, "mean_phonon_energy_meV": 37, "huang_rhys_factor": 7.0, "classical_barrier_to_nonradiative_capture_eV": 2.04, "emission_peak_if_radiative_eV": 1.45, "emission_width_at_300_K_eV": 0.29}}, "ground_state": {"method": "r²SCAN", "program": "our DFT code", "energy_above_hull_meV_per_atom": 12, "magnetic_order": "none"}, "notes_on_the_results": {"notes": ["Charges from +3 to −3 were calculated, in a supercell of 48 atoms whose images lie 10.5 Å apart. There, at one mean-value k-point, away from Γ, VASP relaxed 39 defect structures with PBEsol, and then, with r²SCAN, the best at each charge that the defect held. A relaxation stops, often at its first step in the second functional, once it is predicted to gain under 4 meV more in the first or 8 meV in the second, and that gain is counted. One that runs out of steps may have up to 50 meV left. The size correction (after Kumagai and Oba) uses a static permittivity of 7.3.", "Aligned by the mean electrostatic potential, HSE06's valence-band top lies 0.54 eV below r²SCAN's, and its conduction-band bottom 0.13 eV above r²SCAN's, whose gap is 2.60 eV with the supercell's settings. Unless it is said below, a deep level stays put while those edges move, so its depth changes by that edge's shift.", "The level (−1/−2) isn't settled, since if the localised hole comes out too deep, it comes out too near the valence band. The crossing (−1/−3) doesn't depend on that, and lies 2.32 eV above the valence-band top. At the level (−2/−3) the hole is localised on and around one S (one with 1 Ag and 2 Mg neighbours). Its energy is taken from the orbital that it empties, in the distorted cell with that orbital filled, since r²SCAN would spread it out, and moves with the valence-band top from r²SCAN to HSE06.", "At a charge of −3, its 4 nearest S (at first 2.28 Å away) move by under 0.05 Å on average. At a charge of −1, its 4 nearest S (at first 2.28 Å away) move by up to 0.4 Å inwards, and two S have formed a bond of 2.10 Å. At a charge of 0, with one unpaired electron and 63% of the atoms' spin on two S, its 4 nearest S (at first 2.28 Å away) move by up to 0.5 Å inwards, and two S have formed a bond of 2.11 Å. At a charge of +1, one S atom nearby moves 2.0 Å, into the empty site, and then has 2 S at 2.08 to 2.11 Å. At a charge of +2, with one unpaired electron and 77% of the atoms' spin on two S, one S atom nearby moves 2.2 Å, into the empty site, and then has 2 S at 2.08 Å. At a charge of −2 the defect has the localised hole. 35% of its orbital is on one S, with 27% on another S and 22% in all on two Ag, up to 5.9 Å away. The first S's 2 bonds to Mg, of 2.32 Å, lengthen by 0.06 Å, and its bond to Ag, of 2.44 Å, lengthens by 0.04 Å.", "These energies put the crystal 12 meV per atom above its competing phases of other formulas, which is within the functional's error, so it is taken as level with them, which narrows the chemical potentials' range or fixes them.", "At a charge of 0 the defect can capture an electron from the conduction-band bottom, which frees 1.70 eV. The atoms then move, by 2.2 amu^½ Å in mass-weighted distance, and give 0.26 eV to phonons, so the emission peaks at 1.45 eV. Of that relaxation, 0.12 eV is the correction for the cell's size, mostly for the ions' polarisation beyond it. The motion and its forces are only those within the cell. By the forces that set off that motion, the phonons' mean energy is 37 meV, and so the Huang–Rhys factor is 7.0. That makes the band 0.23 eV wide at half its height in the cold, and 0.29 eV at 300 K. The two states' parabolas cross 2.0 eV up, which is the classical barrier to capture without light. Any error in HSE06's gap passes into these energies. Stiff modes rule the phonons' mean energy, so the Huang–Rhys factor is a lower bound. In our tests in GaN, this method's emission peaks were 0.15 to 0.9 eV too low.", "At a charge of −1 or above, the vacancy's holes can bond the anions around it in many ways. So further starting structures brought those anions together, or moved one towards the empty site. The most promising new structures, if any, were also relaxed in r²SCAN, and count where it finds them clearly lower. A still lower one isn't ruled out. That near the valence-band top, and at so high a charge, (+3/+2) may not lie in the gap at all, given the error of the correction for the cell's size.", "With the Fermi level at the conduction-band bottom, Mg on Ga's site and a distant vacancy of Mg together cost 2.3 eV less, so there this vacancy may turn into such a pair. By this method a hole also traps itself in the perfect crystal, by perhaps 0.17 eV, so no more than the rest of its depth binds it to the defect.", "These numbers aren't settled, and are only for information. Counted from the valence-band top, the runs put the level (−1/−2) at 2.08 eV.", "With the Fermi level less than 0.21 eV below the conduction-band bottom its energy is below zero, so it would form until it had pushed the Fermi level back.", "The size correction reaches 3.0 eV, so the energy at a charge of +3 and −3 is less sure. The level (+3/+2) lies inside r²SCAN's own valence band, and would leave the gap if it moved with that edge to HSE06's. The level (+2/+1) lies inside r²SCAN's own valence band, and would leave the gap if it moved with that edge to HSE06's. By this method, the last hole at a charge of +3 is bound hardly more deeply, if at all, than one that traps itself in the perfect crystal, which gains perhaps 0.17 eV with its self-interaction avoided. So it may belong or pass to the host, and that charge may not be stable. The charge −2 is stable by only 0.23 eV, which is within this method's error, so it may not be stable at all. Its structure at a charge of +3 isn't described here, and may differ by bonds that are broken or made. Only the nearest neighbours are listed, so longer bonds may be left out. HSE06 often makes so wide a gap too narrow, by a few tenths of an eV or, in the widest, by over 2 eV, so levels may lie further from one edge or both than is given, and one just inside the true gap may be missed. The edges' error also passes into the formation energies of charged states, and of those with a shallow or localised carrier."]}, "run_times": {"this_property": ["Our DFT code, r²SCAN single point (8 atoms, 75 k-points): 8 s on 4 vCPUs (Intel Xeon Platinum 8488C).", "Our DFT code, HSE06 single point with band energies (8 atoms, 75 k-points, bands at 1 k-point): 30 s on 16 vCPUs (AMD EPYC).", "Our DFT code, r²SCAN single point with band energies (8 atoms, 5×5×5 k-mesh, bands at 4 k-points): 5 s on 4 vCPUs (Intel Xeon 6975P-C).", "Our DFT code, r²SCAN DFPT Γ-point phonons, permittivity and Born charges with their ground state (8 atoms, 5×5×5 k-mesh, further k-points of its own for the field's response): 43 s on 4 vCPUs (AMD EPYC 9R45).", "pydefect, finite-size charge corrections, 52 runs: 2 to 5 s each on 4 vCPUs, summing to 2.1 min.", "Its runs, timed or not, include those on the perfect crystal, and any on an element, but not those behind its hull of competing phases."]}}